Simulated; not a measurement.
{"formula": "RhCu", "space_group": "Pmmn", "property": "orbital make-up of the electronic states", "method": {"name": "r²SCAN, with Löwdin's projections of the states", "program": "our DFT code", "known_error": "In our tests on 61 crystals, our DFT code and VASP agreed within 0.05 eV on a centre and 1 point on a share nine times in ten, but another choice of orbitals often changes a share by 10 to 60% of itself, and typically moves a centre by 0.1 eV, or by 0.3 for an early metal's d and 0.7 for a metal's p."}, "notes": ["Our DFT code projects the states on free atoms' orbitals, made orthogonal by Löwdin's method, and our own script averages over energy, so counts and shares are approximate.", "A shell's centre is the mean energy of the middle 80% of its filled states, over all its element's atoms, and its marks are the means around their 10% and 90% points. Its count includes its share of the bonds, so a formally empty shell has one too.", "Energies are from the Fermi level, and states are counted down to −12 eV. A shell may have gaps between its marks, so its centre is a mean and needn't be a level. Weight in a distant band can pull a mark far out, and the centre too.", "Densities of states are of both spins, and are converged to about 5%, except beside narrow peaks and in dips. Those at the Fermi level are averaged over about 0.1 eV, so beside a steep edge they take in its tail.", "The rest of the states lies in shells that aren't named, such as most elements' outer s, or in no orbital, as between the atoms. Most metals' empty p shells aren't projected on, so their neighbours' counts and shares take in part of that weight."], "caution": "The crystal's structure or ground state is in some doubt; see the notes after the results.", "structure": {"origin_choice": 2, "cell": {"a": 2.647, "b": 4.311, "c": 4.497}, "sites": [["Rh", "2a", 0.25, 0.25, 0.0755], ["Cu", "2b", 0.25, 0.75, 0.4271]], "relaxed_in": "r²SCAN", "starting_structure": "a calculated one from the Alexandria database"}, "values": {"filled_shells": {"Rh 4d": {"electrons_per_atom": 8.3, "centre_eV": -2.82, "lower_mark_eV": -5.2, "upper_mark_eV": -0.5}, "Cu 3d": {"electrons_per_atom": 9.7, "centre_eV": -2.63, "lower_mark_eV": -4.2, "upper_mark_eV": -1.2}}, "states_at_the_fermi_level_per_eV_per_atom": 1.03, "mean_states_per_eV_per_atom_in_ranges_from_the_fermi_level": {"−1.5 to 0 eV": 1.35, "−0.3 to 0 eV": 1.27, "0 to 0.3 eV": 0.79, "0 to 1.5 eV": 0.56}, "shares_at_the_fermi_level_percent": {"Rh 4d": 76, "Cu 3d": 17, "the rest": 7}, "states_at_the_fermi_level_per_eV_per_atom_of_its_element": {"Rh 4d": 1.56, "Cu 3d": 0.35}}, "ground_state": {"method": "r²SCAN", "program": "our DFT code", "energy_above_hull_meV_per_atom": 62, "magnetic_order": "none"}, "notes_on_the_results": {"notes": ["Within 1.5 eV of the Fermi level the density of states, per eV and atom and averaged over about 0.1 eV, is highest (1.63) at −1.25 eV. Within 1.5 eV of the Fermi level it is lowest (0.33) at +1.40 eV.", "The remaining notes are on the crystal's structure and ground state.", "Another structure of this formula, one from Alexandria in space group P4/nmm, lies 27 meV per atom below the crystal."]}, "run_times": {"this_property": ["Our DFT code, r²SCAN single point with density of states (4 atoms, 832 k-points, 5,625-point k-mesh for the density of states): 30 s on 4 vCPUs (Intel Xeon)."]}}